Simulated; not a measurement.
{"formula": "Ni2IrGe", "space_group": "P4/mmm", "property": "electric field gradients and quadrupole couplings", "method": {"name": "r²SCAN", "program": "our DFT code", "known_error": "These runs use our DFT code's usual PAW data, as the ground state did."}, "notes": ["The gradients are for atoms at rest. Vzz is the tensor's principal value of largest size. A coupling is the size of eQVzz/h, for the isotope's tabulated quadrupole moment Q (Stone, IAEA, INDC(NDS)-0833, 2021).", "Spin–orbit coupling is left out, which can move the gradients at and beside Ir. In our tests it moved some heavy elements' by next to nothing, and Bi's in Bi₂Se₃ by over half.", "The gradients are those of the magnetic state, whose order, uneven filling of the orbitals or slight distortion can give a site a gradient or an asymmetry that the structure's symmetry forbids. Where it makes a site's atoms differ, the largest is given. An NQR line leaves out the hyperfine field of that order, which would split it."], "caution": "Some of these results are doubtful; see the notes after them.", "structure": {"cell": {"a": 3.624, "c": 3.74}, "sites": [["Ni", "2e", 0, 0.5, 0.5], ["Ir", "1a", 0, 0, 0], ["Ge", "1c", 0.5, 0.5, 0]], "relaxed_in": "r²SCAN", "starting_structure": "a calculated one from the Alexandria database"}, "values": {"sites": {"Ni": {"Vzz_1e21_V_per_m2": 2.16, "asymmetry": 0.63, "isotope": "61Ni", "quadrupole_coupling_size_MHz": 8.48, "highest_NQR_line_MHz": 4.51}, "Ir": {"Vzz_1e21_V_per_m2": -23.9, "asymmetry": 0.0, "Vzz_axis": "along c", "isotope": "191Ir", "quadrupole_coupling_size_MHz": 471, "highest_NQR_line_MHz": 236}, "Ge": {"Vzz_1e21_V_per_m2": 5.34, "asymmetry": 0.0, "isotope": "73Ge", "quadrupole_coupling_size_MHz": 25.3, "highest_NQR_line_MHz": 4.22}}}, "ground_state": {"method": "r²SCAN", "program": "our DFT code", "energy_above_hull_meV_per_atom": 42, "magnetic_order": "ferromagnetic"}, "notes_on_the_results": {"notes": ["By Löwdin's projections in our DFT code, Ir's d orbitals hold 8.12 electrons, and dxy + dx²−y² − (dxz + dyz)/2 − dz² is −0.08, with z along the axis of Vzz. These counts move charge from anions to cations, so they compare only between sites with like neighbours, and to about 0.03 electron. A positive imbalance makes Vzz more positive, but uneven p orbitals, which aren't counted, often outweigh it.", "The gradient at Ir is less sure than the known error says.", "The gradient at Ni is less sure than the known error says. In our repeats of gradients over 0.3 × 10²¹ V/m² that passed our other checks, our DFT code's and VASP's sizes differed by over a quarter at 17 of 48 sites of Ni, against 4% of the sites of most other elements.", "At Ni and Ge, a coarser mesh of k-points may change the gradient by up to a quarter, or by 0.04 × 10²¹ V/m² where it is small.", "The remaining notes are on the crystal's structure and ground state.", "DFT often gives a metal weak moments that the real one lacks, so this one's may not be real."]}, "run_times": {"this_property": ["Our DFT code, r²SCAN single point with electric field gradients (4 atoms, 20,328 k-points, spin-polarised): 52 s on 16 vCPUs (Intel Xeon).", "Our DFT code, r²SCAN single point with electric field gradients on a coarser k-mesh as a check (4 atoms, 7,680 k-points, spin-polarised): 67 s on 4 vCPUs (Intel Xeon).", "Our DFT code, r²SCAN single point (4 atoms, 4,056 k-points, spin-polarised): 88 s on 4 vCPUs (Intel Xeon).", "Together these used 24 vCPU-minutes."]}}